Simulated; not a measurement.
{"formula": "Mg2Cu5Zn5", "space_group": "Pmmm", "property": "orbital make-up of the electronic states", "method": {"name": "r²SCAN, with Löwdin's projections of the states", "program": "our DFT code", "known_error": "In our tests on 61 crystals, our DFT code and VASP agreed within 0.05 eV on a centre and 1 point on a share nine times in ten, but another choice of orbitals often changes a share by 10 to 60% of itself, and typically moves a centre by 0.1 eV, or by 0.3 for an early metal's d and 0.7 for a metal's p."}, "notes": ["Our DFT code projects the states on free atoms' orbitals, made orthogonal by Löwdin's method, and our own script averages over energy, so counts and shares are approximate.", "A shell's centre is the mean energy of the middle 80% of its filled states, over all its element's atoms, and its marks are the means around their 10% and 90% points. Its count includes its share of the bonds, so a formally empty shell has one too.", "In our tests against measurement (in arXiv:1505.05245 and arXiv:2007.11150), r²SCAN put the d states of Zn and Cd 1.6 to 3.2 eV too high.", "Energies are from the Fermi level, and states are counted down to −12 eV, or −17 for Zn 3d. A shell may have gaps between its marks, so its centre is a mean and needn't be a level. Weight in a distant band can pull a mark far out, and the centre too.", "Densities of states are of both spins, and are converged to about 5%, except beside narrow peaks and in dips. Those at the Fermi level are averaged over about 0.1 eV, so beside a steep edge they take in its tail."], "caution": "Some of these results are doubtful; see the notes after them.", "structure": {"cell": {"a": 4.107, "b": 4.971, "c": 8.533}, "sites": [["Mg", "1a", 0, 0, 0], ["Mg", "1g", 0, 0.5, 0.5], ["Cu", "1d", 0.5, 0, 0.5], ["Cu", "2q", 0, 0, 0.3358], ["Cu", "2r", 0, 0.5, 0.1663], ["Zn", "1f", 0.5, 0.5, 0], ["Zn", "4v", 0.5, 0.2501, 0.2553]], "relaxed_in": "r²SCAN", "starting_structure": "a calculated one from the Alexandria database"}, "values": {"filled_shells": {"Cu 3d": {"electrons_per_atom": 9.8, "centre_eV": -3.27, "lower_mark_eV": -4.2, "upper_mark_eV": -2.4}, "Zn 3d": {"electrons_per_atom": 10.0, "centre_eV": -7.71, "lower_mark_eV": -8.3, "upper_mark_eV": -7.2}}, "states_at_the_fermi_level_per_eV_per_atom": 0.34, "mean_states_per_eV_per_atom_in_ranges_from_the_fermi_level": {"−1.5 to 0 eV": 0.32, "−0.3 to 0 eV": 0.35, "0 to 0.3 eV": 0.3, "0 to 1.5 eV": 0.23}, "shares_at_the_fermi_level_percent": {"Cu 3d": 11, "Zn 3d": 1, "the rest": 88}, "states_at_the_fermi_level_per_eV_per_atom_of_its_element": {"Cu 3d": 0.086, "Zn 3d": 0.007}}, "ground_state": {"method": "r²SCAN", "program": "our DFT code", "energy_above_hull_meV_per_atom": 59, "magnetic_order": "none"}, "notes_on_the_results": {"notes": ["Within 1.5 eV of the Fermi level the density of states, per eV and atom and averaged over about 0.1 eV, is highest (0.39) at −0.40 eV. Within 1.5 eV of the Fermi level it is lowest (0.18) at +0.85 eV.", "The rest of the states lies in shells that aren't named, such as most elements' outer s, or in no orbital, as between the atoms. At the Fermi level it is so large that the named shells are a poor description. Most metals' empty p shells aren't projected on, so their neighbours' counts and shares take in part of that weight."]}, "run_times": {"this_property": ["Our DFT code, r²SCAN single point with density of states (12 atoms, 252 k-points, 1,664-point k-mesh for the density of states): 23 s on 16 vCPUs (AMD EPYC)."]}}